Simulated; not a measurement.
{"formula": "CsAuCl4", "space_group": "C2/c", "property": "orbital make-up of the electronic states", "method": {"name": "r²SCAN+rVV10, with Löwdin's projections of the states", "program": "our DFT code", "known_error": "In our tests on 61 crystals, our DFT code and VASP agreed within 0.05 eV on a centre and 1 point on a share nine times in ten, but another choice of orbitals often changes a share by 10 to 60% of itself, and typically moves a centre by 0.1 eV, or by 0.3 for an early metal's d and 0.7 for a metal's p."}, "notes": ["Our DFT code projects the states on free atoms' orbitals, made orthogonal by Löwdin's method, and our own script averages over energy, so counts and shares are approximate.", "A shell's centre is the mean energy of the middle 80% of its filled states, over all its element's atoms, and its marks are the means around their 10% and 90% points. Its count includes its share of the bonds, so a formally empty shell has one too.", "Energies are from the valence-band top, and states are counted down to −12 eV, or −17 for Cs 5p and Cl 3p. A shell may have gaps between its marks, so its centre is a mean and needn't be a level. Weight in a distant band can pull a mark far out, and the centre too.", "The shares of the highest filled and the lowest empty state are means over any states that are degenerate with them. Those within 0.3 eV can differ, since a flatter band nearby can outweigh that state.", "The rest of the states lies in shells that aren't named, such as most elements' outer s, or in no orbital, as between the atoms. Most metals' empty p shells aren't projected on, so their neighbours' counts and shares take in part of that weight.", "The empty d shell of Cs isn't projected on, so the other atoms' shares take in part of that weight.", "These states are calculated without spin–orbit coupling, which would split Au 5d and Cs 5p.", "The remaining notes are on the crystal's structure and ground state.", "In our tests on compounds of Rh, Ir, Pd, Pt or Au with oxygen or a halogen, the gap in r²SCAN+rVV10 was typically 30 to 50% narrower than HSE06's, which may itself be too wide."], "caution": "The crystal's structure or ground state is in some doubt; see the notes after the results.", "structure": {"cell": {"a": 13.476, "b": 6.176, "c": 9.123, "beta": 107.97}, "sites": [["Cs", "4e", 0, 0.158, 0.25], ["Au", "4c", 0.25, 0.25, 0], ["Cl", "8f", 0.0782, 0.3471, 0.9414], ["Cl", "8f", 0.2172, 0.0507, 0.6283]], "relaxed_in": "r²SCAN+rVV10", "starting_structure": "a calculated one from the Materials Project"}, "values": {"filled_shells": {"Cs 5p": {"electrons_per_atom": 6.0, "centre_eV": -5.95, "lower_mark_eV": -6.1, "upper_mark_eV": -5.3}, "Au 5d": {"electrons_per_atom": 9.0, "centre_eV": -3.54, "lower_mark_eV": -5.2, "upper_mark_eV": -0.8}, "Cl 3p": {"electrons_per_atom": 5.4, "centre_eV": -1.52, "lower_mark_eV": -4.4, "upper_mark_eV": -0.3}}, "shares_within_0.3_eV_of_the_valence_band_top_percent": {"Cl 3p": 85, "Au 5d": 14, "the rest": 1}, "shares_within_0.3_eV_of_the_conduction_band_bottom_percent": {"Cl 3p": 64, "Au 5d": 32, "the rest": 4}, "shares_of_the_highest_filled_state_percent": {"Cl 3p": 82, "Au 5d": 17, "the rest": 1}, "shares_of_the_lowest_empty_state_percent": {"Cl 3p": 63, "Au 5d": 33, "the rest": 5}}, "ground_state": {"method": "r²SCAN+rVV10", "program": "our DFT code", "energy_above_hull_meV_per_atom": 0, "magnetic_order": "none"}, "notes_on_the_results": {"notes": ["The highest energy at which Cs 5p holds most of the states is −5.82 eV, and the next band begins 0.30 eV above that.", "The remaining notes are on the crystal's structure and ground state.", "Learned potentials relaxed some other structures of this formula and put them higher, and DFT didn't calculate them, so one may still be lower."]}, "run_times": {"this_property": ["Our DFT code, r²SCAN+rVV10 single point with density of states (12 atoms, 75 k-points, 700-point k-mesh for the density of states): 36 s on 16 vCPUs (AMD EPYC)."]}}